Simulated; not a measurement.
{"formula": "GeSi", "space_group": "F-43m", "property": "point defect", "of": {"defect": "W on Si's site"}, "method": {"name": "r²SCAN supercell at one k-point, searched from several starting structures in PBEsol, corrected for its size, and set against HSE06's band edges, with the energies of the states that are stable or nearly so from a larger supercell of 128 atoms", "program": "VASP 6.6.1, with our DFT code for the band edges and the permittivity, and pydefect 0.10.1 for the correction", "known_error": "Twenty-nine levels of Ti to Cu, nearly all in tetrahedral semiconductors, were 0.2 eV from measured ones on average, but both in gaps of over 3.5 eV were 0.8 too high; formation energies were 0.5 eV off for Schottky and Frenkel pairs, nearly all in halides, and a like calculation of neutral oxygen vacancies was 0.8 eV off; those tests had no larger supercell and no 4d or 5d guest."}, "notes": ["Spin–orbit coupling is left out, though it is strong in the 5d shell of W, so any level or spin that involves that shell is less sure."], "caution": "Some of these results are doubtful; see the notes after them.", "values": {"host_band_gap_eV": 1.1, "stable_charges": [0, -1], "further_charges_may_be_stable": true, "transition_levels": [{"charges": "0/-1", "above_valence_band_eV": 1.04, "below_conduction_band_eV": 0.06}], "formation_energy_with_fermi_level_at_valence_band_top_eV": {"0": 4.55, "-1": 5.59, "-2": 7.03}, "formation_energy_with_fermi_level_in_mid_gap_eV": 4.55, "growth_for_these_energies": {"favours_the_defect": "most", "chemical_potentials_from_elements_at_0_K_eV": {"W": -0.94, "Si": 0.0}, "in_equilibrium_with": ["the phases into which the crystal would decompose, in its place", "elemental Si", "solid WSi₂ from the Materials Project"]}, "unpaired_electrons": {"0": 2, "-1": null}}, "structure": {"cell": {"a": 5.545}, "sites": [["Ge", "4a", 0, 0, 0], ["Si", "4c", 0.25, 0.25, 0.25]], "relaxed_in": "r²SCAN", "starting_structure": "a calculated one from the Materials Project"}, "ground_state": {"method": "r²SCAN", "program": "our DFT code", "energy_above_hull_meV_per_atom": 13, "magnetic_order": "none"}, "notes_on_the_results": {"notes": ["Charges from +2 to −2 were calculated, in a supercell of 54 atoms whose images lie 11.8 Å apart. There, at one mean-value k-point, away from Γ, VASP relaxed 25 defect structures with PBEsol, and then, with r²SCAN, the best at each charge that the defect held. A relaxation stops, often at its first step in the second functional, once it is predicted to gain under 4 meV more in the first or 8 meV in the second, and that gain is counted. One that runs out of steps may have up to 50 meV left. The size correction (after Kumagai and Oba) uses a static permittivity of 13.0.", "Aligned by the mean electrostatic potential, HSE06's valence-band top lies 0.20 eV below r²SCAN's, and its conduction-band bottom 0.13 eV above r²SCAN's, whose gap is 0.78 eV with the supercell's settings. Unless it is said below, a deep level stays put while those edges move, so its depth changes by that edge's shift.", "With r²SCAN, VASP also relaxed the states that are stable or nearly so in a larger supercell, of 128 atoms whose images lie 15.7 Å apart, and corrected them likewise. That changed their energies by +0.01 eV at 0 and −0.04 eV at −1. The results include those changes, while the structures and any other state's energy are the first cell's. Counting from the valence-band top, the first cell alone gave (0/−1) at 1.09 eV.", "At a charge of 0, with two unpaired electrons and 86% of the atoms' spin on one W, it has 4 Ge at 2.48 Å, where Si had 4 Ge at 2.40 Å. At a charge of −1, with one unpaired electron and 85% of the atoms' spin on one W, it has 4 Ge at 2.43 to 2.46 Å, where Si had 4 Ge at 2.40 Å.", "These energies put the crystal 13 meV per atom above its competing phases of other formulas, which is within the functional's error, so it is taken as level with them, which narrows the chemical potentials' range or fixes them.", "Where W has a partly filled d or f shell, its levels are less sure, since r²SCAN misplaces such a shell. The spin isn't settled, since in the first supercell, with three unpaired electrons the charge of −1 lies only about 0.05 eV higher than with one. At a charge of +2 a state with two unpaired electrons lay lowest in PBEsol, but had some of its charge in a band. So the one that was kept, with no unpaired electrons, may be an excited state, and that charge more stable than it seems.", "With the Fermi level at the valence-band top, the formation energy is 5.73 eV at a charge of +2. By these runs that charge is never stable, and in a larger cell the defect may not keep it.", "At a charge of −2, where it isn't stable, the last carriers may be the band's own, which only so small a cell holds near the defect. The level (0/−1) lies inside r²SCAN's own conduction band, and would leave the gap if it moved with that edge to HSE06's. The level (0/−1) lies so near the conduction-band bottom that the charge −1 may not be stable. Each charge's spin was chosen at a k-point that splits degenerate levels, and in PBEsol unless another came close there, so a higher one may be the true one. Only the nearest neighbours are listed, so longer bonds may be left out.", "Another form of this crystal is 5 meV per atom lower, so this one may be unstable to a distortion that this supercell can't hold.", "The functionals r²SCAN and HSE06 disagree on whether this defect can turn negative (an acceptor level): in r²SCAN it is stable at a charge of 0 and −1; in HSE06 at 0. A level counts here however deep it is, and needn't dope the crystal. Further charges may be stable in r²SCAN. No level has a value in two of them. These results aren't independent: the hybrid starts from r²SCAN's structures and spins and tries no other charge, and r²SCAN takes HSE06's band edges. The defect wasn't calculated in DD-RSH-CAM.", "Across a series of dopants on Si's site in this crystal, r²SCAN, HSE06 and DD-RSH-CAM mostly agree on the trend of the levels that all three give as values. Among 7 dopants, 18 pairs of those levels have the same charges and lie at least 5% of the gap apart in some functional, and all three put 15 of these pairs in the same order. That leaves out any level that one of them doesn't settle, on which they may agree less. On whether a dopant can turn positive, negative, both or neither anywhere in the gap, they agree for 11 of the 14 whose stable charges all three give.", "The remaining notes are on the crystal's structure and ground state.", "At its size, the gap in r²SCAN is typically 20 to 40% too narrow, by our tests, and can be under half the real one."]}, "run_times": {"this_property": ["Our DFT code, r²SCAN single point (2 atoms, 6×6×6 k-mesh): 2 s on 4 vCPUs (AMD EPYC 9R05).", "Our DFT code, HSE06 single point with band energies (2 atoms, 7×7×7 k-mesh, bands at 3 k-points): 6 s on 16 vCPUs (AMD EPYC).", "Our DFT code, r²SCAN single point with band energies (2 atoms, 432 k-points, bands at 4 k-points): 3 s on 4 vCPUs (Intel Xeon 6975P-C).", "Our DFT code, r²SCAN DFPT Γ-point phonons, permittivity and Born charges with their ground state (2 atoms, 7×7×7 k-mesh, 10×10×10 k-mesh for the density and further k-points of its own for the field's response): 12 s on 4 vCPUs (Intel Xeon 6975P-C).", "pydefect, finite-size charge corrections, 28 runs: 1 to 2 s each on 4 vCPUs, summing to 54 s.", "Its runs, timed or not, include those on the perfect crystal, and any on an element, but not those behind its hull of competing phases."]}}